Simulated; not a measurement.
{"formula": "Th2CP", "space_group": "R-3m", "property": "optical response and colour of a metal", "method": {"name": "r²SCAN", "program": "dft", "known_error": "In our tests on 21 metals, its reflectance near 633 nm missed the measured one by 4 percentage points in the median, but by 19 to 28 in copper, TiN and AuAl₂, and in an earlier test by 38 in VN."}, "notes": ["The spectrum is that of independent particles, without local fields or spin–orbit coupling. The free electrons' damping isn't calculated, but taken as 0.1 eV. The transitions between bands are smeared by 0.1 eV, and their lifetimes, which would smooth peaks and dips, are left out.", "A reflectance is a flat surface's at normal incidence, and the colour is that of its mirror reflection in daylight. They and ε are means over polarisations. The film is free-standing and has that mean ε, and the sunlight is AM1.5G. The sphere is far smaller than the wavelength, and a value for a range is a mean over photon energy. The dip is the lowest clear local minimum from 390 to 750 nm, and its place is only rough.", "The lowest plasmon is taken as the first energy at which ε₁ rises through zero with an ε₂ under 2, or under 5 if that zero is sharp. The strongest peak of energy loss can lie far higher."], "structure": {"cell": {"a": 3.941, "c": 19.898}, "sites": [["Th", "6c", 0, 0, 0.2597], ["C", "3a", 0, 0, 0], ["P", "3b", 0, 0, 0.5]], "relaxed_in": "r²SCAN", "starting_structure": "a calculated one from the Alexandria database"}, "values": {"unscreened_plasma_energy_of_free_electrons_eV": 3.95, "least_unscreened_plasma_energy_over_polarisations_eV": 3.88, "polarisation_of_plasmon_and_onset": "none, as they are those of the mean ε", "lowest_plasmon_eV": 1.26, "interband_onset_eV": null, "width_of_clear_window_above_plasmon_eV": 0.0, "reflectance_percent": {"450 nm": 33, "550 nm": 31, "633 nm": 34, "650 nm": 35}, "permittivity_at_633_nm": {"ε1": 6.2, "ε2": 9.0}, "dip_in_reflectance": {"wavelength_nm": 500, "reflectance_percent": 31}, "interband_ε2": {"0.5 eV": 35, "0.75 eV": 13, "1 eV": 5.2, "1.25 eV": 3.0, "1.5 eV": 4.1, "2 eV": 8.6, "3 eV": 8.3, "5 eV": 8.2}, "colour_CIELAB": {"L*": 63, "a*": 3, "b*": -2, "C*": 4}, "sunlight_absorbed_by_an_opaque_piece_percent": 60, "daylight_through_a_10_nm_film_percent": 47, "width_of_hyperbolic_range_eV": 0.0, "absorption_of_a_small_sphere_in_water_um2_per_um3": {"400 to 700 nm": 12, "700 to 1350 nm": 12}, "mean_interband_ε2_from_800_to_2500_nm": 9.9}, "ground_state": {"method": "r²SCAN", "program": "dft", "energy_above_hull_meV_per_atom": 0, "magnetic_order": "none"}, "notes_on_the_results": {"notes": ["The free electrons' plasma energy is 3.95 eV (4.0 across c and 3.9 along c). With the transitions between bands, the lowest plasmon lies at 1.26 eV, where the mean ε₁ rises through zero and ε₂, with the free electrons' part, is 3.8. With such a loss a zero counts only if its width is under a fifth of its energy, and this one's width is 0.25 eV, which depends on the assumed damping. By axis, the lowest plasmons are: 1.27 eV across c and none under 8 eV (a zero at 1.24 eV is too damped) along c.", "Up to 8 eV, the mean ε₂ of the transitions between bands has local peaks of 36 at 0.5 eV and 14 at 4.0 eV. It is already over 1 at 0.3 eV, the lowest energy that is looked at, so no onset is given. It is over 1 at the plasmon, so no clear window, in which it would stay under 1, opens there.", "Between 0.5 and 5 eV, a small sphere of it in water absorbs with its most prominent peak at 1.18 eV, where its cross-section for each volume is 28 μm² per μm³ and ε is −2.8 + 4.2i for the polarisation that absorbs most. By 5 eV that cross-section has risen further, to 42. The sphere's plasmon needs ε₁ near −3.5 and a small ε₂.", "From 6.93 eV to 7.74 eV, ε₁ is negative for one polarisation and positive for another. But to count as hyperbolic it has to be larger in size than ε₂ in both, and no such range is 0.05 eV wide. Within that stretch it comes nearest at 7.12 eV, where ε is 1.9 + 7.3i across c and −1.9 + 9.9i along c."]}, "run_times": {"this_property": ["r²SCAN single point with independent-particle optics (4 atoms, 864 k-points, 67 bands, k·p interpolation between the k-points): 31 s on 4 vCPUs (Intel Xeon)."]}}